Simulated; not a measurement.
{"formula": "Ag7Zn2Al3", "space_group": "P2/m", "property": "optical response and colour of a metal", "method": {"name": "r²SCAN", "program": "dft", "known_error": "In our tests on 21 metals, its reflectance near 633 nm missed the measured one by 4 percentage points in the median, but by 19 to 28 in copper, TiN and AuAl₂, and in an earlier test by 38 in VN."}, "notes": ["The spectrum is that of independent particles, without local fields or spin–orbit coupling. The free electrons' damping isn't calculated, but taken as 0.1 eV. The transitions between bands are smeared by 0.1 eV, and their lifetimes, which would smooth peaks and dips, are left out.", "A reflectance is a flat surface's at normal incidence, and the colour is that of its mirror reflection in daylight. They and ε are means over polarisations. The film is free-standing and has that mean ε, and the sunlight is AM1.5G. The sphere is far smaller than the wavelength, and a value for a range is a mean over photon energy.", "r²SCAN puts the filled d bands of Ag too high, so any transitions from them begin too low, in a true metal by some tenths of an eV.", "The lowest plasmon is taken as the first energy at which ε₁ rises through zero with an ε₂ under 2, or under 5 if that zero is sharp. The strongest peak of energy loss can lie far higher. Over 8 eV ε₁ often grazes zero, so the plasmon can be many eV wide, and another zero could have counted. Its energy hasn't been tested against measurement."], "structure": {"cell": {"a": 5.221, "b": 2.839, "c": 13.503, "beta": 96.02}, "sites": [["Ag", "1a", 0, 0, 0], ["Ag", "2m", 0.2905, 0, 0.835], ["Ag", "2n", 0.2264, 0.5, 0.1791], ["Ag", "2n", 0.2492, 0.5, 0.4915], ["Zn", "2n", 0.078, 0.5, 0.6736], ["Al", "1e", 0.5, 0.5, 0], ["Al", "2m", 0.4569, 0, 0.3416]], "relaxed_in": "r²SCAN", "starting_structure": "a calculated one from the Alexandria database"}, "values": {"unscreened_plasma_energy_of_free_electrons_eV": 6.4, "least_unscreened_plasma_energy_over_polarisations_eV": 6.17, "polarisation_of_plasmon_and_onset": "none, as they are those of the mean ε", "lowest_plasmon_eV": 9.66, "interband_onset_eV": null, "reflectance_percent": {"450 nm": 71, "550 nm": 72, "633 nm": 75, "650 nm": 76}, "permittivity_at_633_nm": {"ε1": -19, "ε2": 17}, "interband_ε2": {"0.5 eV": 122, "0.75 eV": 68, "1 eV": 44, "1.25 eV": 33, "1.5 eV": 27, "2 eV": 16, "3 eV": 9.1, "5 eV": 3.3}, "plasmonic_quality_−ε1/ε2_at_633_nm": 1.1, "colour_CIELAB": {"L*": 88, "a*": 1, "b*": 1, "C*": 1}, "sunlight_absorbed_by_an_opaque_piece_percent": 22, "daylight_through_a_10_nm_film_percent": 23, "width_of_hyperbolic_range_eV": 0.0, "absorption_of_a_small_sphere_in_water_um2_per_um3": {"400 to 700 nm": 13, "700 to 1350 nm": 2.6}, "mean_interband_ε2_from_800_to_2500_nm": 52}, "ground_state": {"method": "r²SCAN", "program": "dft", "energy_above_hull_meV_per_atom": 75, "magnetic_order": "none"}, "notes_on_the_results": {"notes": ["The free electrons' plasma energy is 6.40 eV (6.6 along b, 6.5 along c and 6.2 perpendicular to the bc plane). With the transitions between bands, the lowest plasmon lies at 9.66 eV, where the mean ε₁ rises through zero and ε₂, with the free electrons' part, is 1.7.", "The mean ε₂ of the transitions between bands is already over 1 at 0.3 eV, the lowest energy that is looked at, so no onset is given. A clear window, in which it stays under 1 just above the plasmon, is looked for only where the plasmon lies under 5 eV.", "At 633 nm, by axis, ε is −24 + 16i along b, −21 + 19i at 7° from a and −11 + 15i nearly perpendicular to the ab plane. Depending on the polarisation, the reflectance runs from 67 to 81%, a contrast of 14 points.", "The absorption of a small sphere of it in water has no strong, clear peak between 0.5 and 5 eV, but rises to 155 μm² per μm³ by 5 eV. The sphere's plasmon needs ε₁ near −3.5 and a small ε₂."]}, "run_times": {"this_property": ["r²SCAN single point with independent-particle optics (12 atoms, 308 k-points, 154-point k-mesh for the optics, 145 bands, k·p interpolation between the k-points): 49 s on 16 vCPUs (AMD EPYC)."]}}